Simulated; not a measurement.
{"fragment": "CH3CH2OH", "formula": "C2H6O", "face": "Ru(0001)", "about": "Part of a network of reactions for the thermal atomic layer deposition of Ru on itself. The slab was cut from the crystal at rev-vdW-DF2's lattice (a = 2.711, c = 4.276 Å), and is 6.4 Å thick, with its lowest 50% of atoms held. In rev-vdW-DF2's tests of this slab with Cl, CO and an adatom, a finer k-mesh than the energies' moved an energy of adsorption by up to 0.01 eV (0.5%), a wider cell (where the site was the same) by 0.01 eV (0.6%), and more held layers by 0.07 eV (3.3%), where the percentages are of those energies' mean size.", "method": "Plane-wave PAW DFT. rev-vdW-DF2 made the structures and vibrations, from starts that learned potentials proposed, and r²SCAN+rVV10, optB88-vdW and RPBE are single points on those structures. optB88-vdW is close kin to rev-vdW-DF2, so their agreement shows little, and RPBE has no dispersion, so it binds large fragments too weakly. A star marks what is adsorbed. Each fragment is alone in its cell on a clean face, where a film that grows is crowded and rough. Energies are electronic, with no zero-point energy unless they say so. The slab is Ru64, with its lowest 32 atoms held, in a cell of 1.02 nm² by 25 Å, with a dipole correction. Its k-mesh is 2×2 shifted for structures and 3×3 shifted for energies, which are extrapolated from a Gaussian smearing of 0.2 eV. Each energy had a search for lower electronic states. rev-vdW-DF2's also tested for a magnet, and the other methods have spin only where it found one. Free molecules and solids were relaxed in rev-vdW-DF2 too, in cells and meshes of their own, and each method has one cutoff for them and the slab. Atoms count as bonded within 1.22 times the sum of their covalent radii plus 0.1 Å, and hollows of different stacking aren't told apart. Wavenumbers are with the slab held still, so by the reduced mass the stretch of a bond to one of its atoms is too low, by up to about half where that atom is much the lighter.", "search": "The learned potential PET-MAD relaxed 48 starts, which were made by docking it at random sites. It then tried 32 changes to the lowest. Another learned potential relaxed 96 more starts. DFT relaxed 5 of the proposed structures.", "known_errors": ["Against 9 binding energies of H, O and small molecules on Ru, Rh and Ir, derived from measurements, the mean absolute error was 0.33 eV (29% of the mean size) in rev-vdW-DF2, 0.49 (43%) in r²SCAN+rVV10, 0.33 (29%) in optB88-vdW and 0.29 (25%) in RPBE. In rev-vdW-DF2, all of them were too strong. RPBE's error is mostly that of NH₃ and two alkanes, which it binds too weakly or not at all. In rev-vdW-DF2, 7 differences between them of over 0.2 eV (0.61 on average) were 25% off, and 100% had the right sign. So rev-vdW-DF2 missed our pass mark (0.2 eV and 25%, with differences under 50% off and 85% right in sign). Trends between faces are barely tested. No measured case had a halogen, a precursor or a large ligand, or was on Mo or a compound.", "A random 75 early fragments were searched again, about three times as hard and from another seed. In rev-vdW-DF2 that found a state over 0.1 eV lower (3% of a mean formation energy) in 6 of them, by at most 0.8 eV. The larger ones among them had had about 50 to 65 starts on PET-MAD, where later ones have 112."], "adsorption_energy_eV": {"reaction": "CH3CH2OH(g) → CH3CH2OH*", "rev-vdW-DF2": -0.83, "r²SCAN+rVV10": -1.02, "optB88-vdW": -0.88, "RPBE": -0.03, "range": "0.99 eV, 143% of their mean size (0.19 eV without RPBE)", "signs": "too near zero to tell"}, "formation_energy_eV": {"reaction": "2 CH4(g) + H2O(g) → CH3CH2OH* + 2 H2(g)", "rev-vdW-DF2": 0.83, "r²SCAN+rVV10": 0.83, "optB88-vdW": 0.77, "RPBE": 1.9, "range": "1.13 eV, 104% of their mean size (0.06 eV without RPBE)", "signs": "agree"}, "desorption": {"about": "Whole, by detailed balance with an ideal gas, assuming that every collision sticks with no barrier, on 15 sites a nm². It may react sooner. The adsorbate's atoms vibrate harmonically on a rigid slab, with imaginary modes and those under 50 cm⁻¹ raised to that, which understates the entropy of what is loosely bound.", "°C": [200, 300, 400], "rev-vdW-DF2_zero_point_change_on_adsorbing_eV": 0.02, "free_energy_of_adsorption_at_10_Pa_eV": {"rev-vdW-DF2": [0.36, 0.61, 0.84], "r²SCAN+rVV10": [0.18, 0.42, 0.66], "optB88-vdW": [0.32, 0.56, 0.8]}, "log10_rate_constant_per_s": {"rev-vdW-DF2": [8.0, 9.4, 10.3], "r²SCAN+rVV10": [6.0, 7.8, 9.0], "optB88-vdW": [7.5, 9.0, 10.0], "range": [2.0, 1.6, 1.3]}, "unbound_at_this_structure_or_too_weakly_bound_for_a_rate_in": ["RPBE"]}, "in_rev-vdW-DF2": {"bonded": "O to 1 Ru", "bonds_to_the_slab_Å": {"O8–Ru(s)": [2.27]}, "own_bonds_Å": {"C1–H2": 1.1, "C1–H3": 1.11, "C1–H4": 1.1, "C1–C5": 1.51, "C5–H6": 1.11, "C5–H7": 1.1, "C5–O8": 1.46, "O8–H9": 0.98}, "bader_charge_e": 0.02, "bader_charges_e": {"C1": 0.03, "H2": 0.02, "H3": -0.01, "H4": 0.02, "C5": 0.43, "H6": 0.01, "H7": 0.02, "O8": -1.05, "H9": 0.55}, "work_function_eV": {"clean": 5.3, "with_it": 4.42}, "d_band_centre_of_the_bonded_atoms_when_clean_eV": -1.46, "largest_move_of_a_slab_atom_Å": 0.04, "wavenumbers_cm-1": "46 59 72 104 150 206 283 391 490 769 833 997 1024 1112 1209 1246 1346 1372 1404 1417 1439 2844 2847 2964 2984 3029 3494", "poses_and_their_eV_above_it_on_the_structures_mesh": [["O to 1 Ru", 0.0], ["O to 1 Ru", 0.02]], "structure_Å": "C1 0.00 0.00 3.41; H2 -0.67 0.60 4.05; H3 -0.55 -0.21 2.47; H4 0.21 -0.96 3.90; C5 1.27 0.77 3.14; H6 1.06 1.72 2.62; H7 1.82 0.98 4.07; O8 2.14 -0.05 2.31; H9 3.06 0.30 2.36; Ru(s) 1.99 -0.09 0.04"}, "run_times": ["a search for a fragment's poses with the learned potential PET-MAD (73 atoms): 153 s on 16 vCPUs (AMD EPYC).", "relaxations with a learned potential, and not DFT (73 atoms): 10 s on one shared H100.", "rev-vdW-DF2 relaxation of a slab, 6 runs (64 to 73 atoms): 29 to 322 s each on 16 vCPUs (AMD EPYC).", "rev-vdW-DF2 single point on a slab, with a search for lower electronic states, 3 runs (64 to 73 atoms): 18 to 389 s each on 16 vCPUs (AMD EPYC).", "r²SCAN+rVV10 single point on a slab, with a search for lower electronic states, 2 runs (64 to 73 atoms): 115 to 230 s each on 16 vCPUs (AMD EPYC).", "optB88-vdW single point on a slab, with a search for lower electronic states, 2 runs (64 to 73 atoms): 35 to 67 s each on 16 vCPUs (AMD EPYC).", "RPBE single point on a slab, with a search for lower electronic states, 2 runs (64 to 73 atoms): 31 to 66 s each on 16 vCPUs (AMD EPYC).", "rev-vdW-DF2 force constants of an adsorbate by finite differences in the DFT code, 2 runs (73 atoms): 504 to 675 s each on 16 vCPUs (AMD EPYC)."]}